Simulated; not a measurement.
{"formula": "Co17Ni12", "space_group": "I-43m", "property": "relaxed structure and formation energy", "method": {"name": "r²SCAN", "program": "dft", "known_error": "On magnetic metals in our tests, it missed measured formation enthalpies by 0.08 eV per atom and volumes by 2% on average. Its competing phases and elements may have used any of our builds. Put on one zero, their energies agreed within 0.13 meV per atom in nine of ten, but about one magnetic run in fifty ended in another state."}, "notes": ["A learned potential took the relaxation's first steps, and DFT finished it. No distortion of lower symmetry was looked for, except any that an order of spins or orbitals brings, so the crystal may be unstable against one.", "The hull is built from a list of measured and predicted phases of these elements, in the same method. Most of those were relaxed by a learned potential and then loosely by DFT, which in a few left the potential's cell as it was.", "In our tests the cohesive energies of 22 transition metals missed by 0.4 eV per atom on average, and a compound carries its elements' errors in proportion.", "The states at the Fermi level are averaged over about 0.1 eV.", "A label such as Co1 counts that element's sites, in the structure's order.", "The formation energy is relative to ferromagnetic fcc Co (lower in r²SCAN than its usual form) and ferromagnetic fcc Ni.", "Our list of phases has no other structure of this formula, so none was compared.", "r²SCAN puts the magnetic metals Cr, Fe and Co too low in energy beside many of their compounds, so one that has been made can seem unstable, most of all where that element is among its competing phases. In our tests, the formation energies of CoSb, Co₂P, Zr₂Co, HfCo₂, FeGe, FeSi and Cr₃Si lay about 0.1 to 0.2 eV per atom above measured ones, but those of Pt's alloys with Cr or Fe (CrPt₃, FePt, FePt₃ and Fe₃Pt) lay about as far below.", "r²SCAN can give a metal moments that are too large, or that the real one lacks, and can choose the wrong order."], "values": {"formation_energy_eV_per_atom": 0.077, "energy_above_hull_meV_per_atom": 100, "cohesive_energy_eV_per_atom": 4.62, "band_gap_eV": 0.0, "states_at_fermi_level_per_eV_per_atom": 0.87, "unenhanced_sommerfeld_coefficient_mJ_per_K2_per_mol_of_atoms": 2.06, "density_g_per_cm3": 9.01, "volume_Å3_per_atom": 10.84, "magnetic_order": "ferromagnetic", "kind_of_order_is_decided_in_this_method": true, "net_moment_μB_per_formula_unit": 39.91, "dimensions_of_bonding": 3, "is_polar": false, "nearest_neighbours_Å": {"Co–Co": 2.22, "Co–Ni": 2.3}, "neighbours": {"Co1": "16 Co (4 at 2.58 and 12 at 2.66 Å)", "Co2": "6 Ni (3 at 2.47 and 3 at 2.90 Å) and 10 Co (6 at 2.56, 1 at 2.58 and 3 at 2.87 Å)", "Co3": "7 Co at 2.22 to 2.87 Å and 5 Ni (1 at 2.30, 2 at 2.42 and 2 at 2.54 Å) [distorted icosahedron]", "Ni": "7 Co (6 at 2.30 to 2.54 and 1 at 2.90 Å) and 6 Ni (2 at 2.52 and 4 at 2.58 Å)"}, "lowest_mixture_of_other_formulas": [{"formula": "CoNi", "space_group": "Pmma", "share_of_atoms": 0.655, "formation_energy_eV_per_atom": -0.024, "structure_is_from": "our own calculations"}, {"formula": "Co3Ni", "space_group": "P6_3/mmc", "share_of_atoms": 0.345, "formation_energy_eV_per_atom": -0.021, "structure_is_from": "the Materials Project"}], "energy_above_that_mixture_meV_per_atom": 100}, "structure": {"cell": {"a": 8.567}, "sites": [["Co", "2a", 0, 0, 0], ["Co", "8c", 0.174, 0.174, 0.174], ["Co", "24g", 0.0915, 0.0915, 0.7181], ["Ni", "24g", 0.1414, 0.1414, 0.4588]], "relaxed_in": "r²SCAN", "before_relaxation": {"source": "a calculated one from the Open Quantum Materials Database", "space_group": "I-43m", "cell": {"a": 8.572}, "sites": [["Co", "2a", 0, 0, 0], ["Co", "8c", 0.175, 0.175, 0.175], ["Co", "24g", 0.0912, 0.0912, 0.7196], ["Ni", "24g", 0.1417, 0.1417, 0.459]]}}, "run_times": {"relaxation_and_ground_state": ["The learned potential PET-OMat, first guess at the structure, which DFT may not use (29 atoms): 14 s on 4 vCPUs (AMD EPYC).", "r²SCAN single point (29 atoms, 3×3×3 k-mesh, spin-polarised): 37 s on 4 vCPUs (Intel Xeon 6975P-C).", "r²SCAN single point (29 atoms, 7×7×7 k-mesh, spin-polarised): 68 s on 16 vCPUs (Intel Xeon).", "r²SCAN relaxation (29 atoms, 5×5×5 k-mesh, spin-polarised, 5 steps): 5 s on one H100 GPU.", "r²SCAN single point, 8 runs (29 atoms, 6×6×6 k-mesh, light settings): from 41 s to 2.4 min (spin-polarised) on 4 vCPUs, summing to 13 min.", "r²SCAN single point, 4 runs (58 atoms, 108 k-points, spin-polarised, light settings): 5 s each on one H100 GPU, summing to 19 s.", "r²SCAN single point, 5 runs (spin-polarised): from 42 s (58 atoms, 108 k-points, light settings) to 3.1 min (29 atoms, 256 k-points) on 16 vCPUs, summing to 8.2 min.", "r²SCAN relaxation, 2 runs (29 atoms, 5×5×5 k-mesh, spin-polarised): 46 s (2 steps) and 3.8 min (7 steps) on 16 vCPUs (Intel Xeon).", "r²SCAN single point with band energies (29 atoms, 7×7×7 k-mesh, bands at 47 k-points, spin-polarised): 84 s on 16 vCPUs (AMD EPYC).", "Together these used 5.0 vCPU-hours and 25 s of an H100."]}}